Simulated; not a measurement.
{"formula": "Sc4RhPd2Zn", "space_group": "R-3m", "property": "optical response and colour of a metal", "method": {"name": "r²SCAN", "program": "dft", "known_error": "In our tests on 21 metals, its reflectance near 633 nm missed the measured one by 4 percentage points in the median, but by 19 to 28 in copper, TiN and AuAl₂, and in an earlier test by 38 in VN."}, "notes": ["The spectrum is that of independent particles, without local fields or spin–orbit coupling. The free electrons' damping isn't calculated, but taken as 0.1 eV. The transitions between bands are smeared by 0.1 eV, and their lifetimes, which would smooth peaks and dips, are left out.", "A reflectance is a flat surface's at normal incidence, and the colour is that of its mirror reflection in daylight. They and ε are means over polarisations. The film is free-standing and has that mean ε, and the sunlight is AM1.5G. The sphere is far smaller than the wavelength, and a value for a range is a mean over photon energy. The dip is the lowest clear local minimum from 390 to 750 nm, and its place is only rough.", "The lowest plasmon is taken as the first energy at which ε₁ rises through zero with an ε₂ under 2, or under 5 if that zero is sharp. The strongest peak of energy loss can lie far higher. Over 8 eV ε₁ often grazes zero, so the plasmon can be many eV wide, and another zero could have counted. Its energy hasn't been tested against measurement."], "structure": {"cell": {"a": 4.639, "c": 22.803}, "sites": [["Sc", "6c", 0, 0, 0.1219], ["Sc", "6c", 0, 0, 0.3725], ["Rh", "3a", 0, 0, 0], ["Pd", "6c", 0, 0, 0.2495], ["Zn", "3b", 0, 0, 0.5]], "relaxed_in": "r²SCAN", "starting_structure": "a calculated one from the Alexandria database"}, "values": {"unscreened_plasma_energy_of_free_electrons_eV": 4.87, "least_unscreened_plasma_energy_over_polarisations_eV": 4.8, "polarisation_of_plasmon_and_onset": "none, as they are those of the mean ε", "lowest_plasmon_eV": 12.11, "interband_onset_eV": null, "reflectance_percent": {"450 nm": 29, "550 nm": 41, "633 nm": 50, "650 nm": 53}, "permittivity_at_633_nm": {"ε1": -3.4, "ε2": 7.5}, "dip_in_reflectance": {"wavelength_nm": 430, "reflectance_percent": 28}, "interband_ε2": {"0.5 eV": 84, "0.75 eV": 39, "1 eV": 22, "1.25 eV": 13, "1.5 eV": 9.5, "2 eV": 7.3, "3 eV": 6.9, "5 eV": 11}, "plasmonic_quality_−ε1/ε2_at_633_nm": 0.45, "colour_CIELAB": {"L*": 71, "a*": 2, "b*": 15, "C*": 15}, "sunlight_absorbed_by_an_opaque_piece_percent": 40, "daylight_through_a_10_nm_film_percent": 48, "width_of_hyperbolic_range_eV": 0.0, "absorption_of_a_small_sphere_in_water_um2_per_um3": {"400 to 700 nm": 26, "700 to 1350 nm": 7.0}, "mean_interband_ε2_from_800_to_2500_nm": 28}, "ground_state": {"method": "r²SCAN", "program": "dft", "energy_above_hull_meV_per_atom": 13, "magnetic_order": "none"}, "notes_on_the_results": {"notes": ["The free electrons' plasma energy is 4.87 eV (4.8 across c and 5.0 along c). The mean ε₁ first rises through zero at 2.46 eV, but with an ε₂ of 6.9 that is too damped to count as a plasmon. The lowest zero that is sharp, or has little loss, is the plasmon at 12.11 eV.", "Up to 8 eV, the mean ε₂ of the transitions between bands has a local peak of 14 at 4.2 eV. It is already over 1 at 0.3 eV, the lowest energy that is looked at, so no onset is given. A clear window, in which it stays under 1 just above the plasmon, is looked for only where the plasmon lies under 5 eV.", "Between 0.5 and 5 eV, a small sphere of it in water absorbs with its most prominent peak at 2.48 eV, where its cross-section for each volume is 30 μm² per μm³ and ε is −0.27 + 7.0i for the polarisation that absorbs most. By 5 eV that cross-section has risen further, to 48. The sphere's plasmon needs ε₁ near −3.5 and a small ε₂.", "From 4.59 eV to 4.80 eV, ε₁ is negative for one polarisation and positive for another, and that is the widest of several such stretches. But to count as hyperbolic it has to be larger in size than ε₂ in both, and no such range is 0.05 eV wide. Within that stretch it comes nearest at 4.65 eV, where ε is 0.58 + 11i across c and −0.71 + 13i along c."]}, "run_times": {"this_property": ["r²SCAN single point with independent-particle optics (8 atoms, 500 k-points, 134 bands, k·p interpolation between the k-points): 57 s on 4 vCPUs (AMD EPYC)."]}}